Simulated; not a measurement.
{"material": "amorphous SiO₂/largely crystalline HfO₂ with an oxide layer of 75% Pa and 25% B", "family": "dipole layers between amorphous silica and largely crystalline hafnia", "design": {"dopant": "B", "codopant": "Pa", "share": 75}, "added_cations_1e14_per_cm2": {"B": 1.81, "Pa": 5.44}, "method": "Learned potentials made this structure. NEP89 quenched the two films, and PET-MAD relaxed them, and then, with every mass set to 25 u, melted the middle of the stack at 5000 K, held it at 3200 K for 4.5 ps, cooled it to 1400 K in 9 ps and then to 100 K, and relaxed it. r²SCAN at 500 eV (PAW, Γ point, dipole correction) then relaxed it for up to 12 steps, towards 0.12 eV/Å. Atoms tagged 0 stayed where the potentials put them, and those tagged 2 moved as one body. The undoped stacks' and crystalline oxides' values were calculated beforehand in the DFT code, with the same PAW files. A threshold shift is the vacuum step of a blank, which is the same stack with a layer of HfO₂, less this stack's.", "check_against_measurements": "This method missed its check: for six elements, differences between mean shifts were 0.32 V off, where 0.25 was allowed and predicting no change gives 0.44. That supports a large change's direction, and not its size. The other quantities are unchecked. No measured shift was compared for B. No measured shift was compared for Pa.", "limits": "There is no silicon channel, gate metal or fixed charge, and the layer was put at the interface by hand. The potentials have no explicit long-range electrostatics. PET-MAD's energies favour large dipoles more than r²SCAN's do, so it probably exaggerates differences between layers. The slab's free faces can set its gap. The melt's height is fixed by an assumed volume for each oxide, which the added thickness mostly repeats.", "note": "This is one small glass. Its step scatters from glass to glass by 0.6 to 1.2 V, depending on the layer, so only the mean of many is a prediction. A state's shares are as the DFT code divides it among the atoms, and another division would give other shares.", "zero_of_the_shifts": "The blank only adds HfO₂ to HfO₂, which should shift nothing, yet its vacuum step lies 0.26 ± 0.05 V from that of the stack with no layer, for an unknown cause. So the zero of these shifts is unsure by about that much, and those from the blank were mostly more negative than the measured ones. This layer's mean shift is negative from the blank and positive from the stack with no layer, so the calculation doesn't show which way it moves a threshold.", "threshold_shift_of_all_cells_V": {"mean": -0.244, "standard_error": 0.064, "cells": 126, "mean_from_the_stack_with_no_layer": 0.022}, "r2SCAN": {"vacuum_step_hafnia_less_silica_eV": 0.209, "slab_gap_eV": 2.752, "highest_filled_state_shares": {"Si": 0.0, "O": 0.95, "Hf": 0.04, "Pa": 0.01, "B": 0.0}, "lowest_empty_state_shares": {"Si": 0.0, "O": 0.11, "Hf": 0.01, "Pa": 0.88, "B": 0.0}, "threshold_shift_V": -0.605, "largest_force_left_eV_per_angstrom": 0.108, "dopants": {"B": {"effective_coordination_number": 2.99, "oxygen_bond_angstrom": 1.37, "share_of_its_oxygens_on_Si": 0.83, "share_of_its_oxygens_on_Hf": 0.17}, "Pa": {"effective_coordination_number": 6.2, "oxygen_bond_angstrom": 2.215, "share_of_its_oxygens_on_Si": 0.26, "share_of_its_oxygens_on_Hf": 0.74}}, "Si_O_Si_bridges": 39, "oxygens_on_one_Si": 18, "O_O_bonds": 0}, "structure_from_the_learned_potentials": {"cell_angstrom": [10.5, 10.5, 30.0], "elements": "Si O O Si Si Si Si O O Si Si O Si O O O O O O Si O O Si O O O O Si O Si O Si O O O O O O Si O O O Si O Si O Si Si O Si O Si Si O O Si O O O O O O O Si O Si O O O O O O O O O O Hf O O O O O O Hf Hf O Hf Hf Hf Hf O Hf O O Hf Hf Hf O O O O O O Hf Hf O O O O O O O Hf O O Hf O O O O O Hf O Hf O O O O O O O Hf O Hf O Hf Hf O O O Hf O Hf Hf O Pa O O O O O Pa O O O O Pa O O O Pa O O O B O Pa Pa B O", "tags": "11100111110010101000110110011010100010101011100001110010100110110111010111121121121111111211121121112122112111212211122121112212122112112111221111111111111111111111111111", "positions_angstrom": [[0.188, 0.359, 13.185], [4.373, 4.992, 10.278], [5.246, 1.278, 12.73], [3.596, 3.694, 6.435], [5.059, 10.08, 8.255], [7.79, 5.998, 13.268], [3.443, 6.183, 10.879], [8.184, 1.163, 11.034], [8.895, 3.047, 18.093], [4.394, 0.905, 14.111], [6.963, 6.134, 8.022], [6.933, 4.547, 8.313], [9.07, 10.298, 10.803], [4.485, 0.013, 5.044], [6.617, 4.94, 12.903], [4.47, 0.942, 7.558], [2.253, 1.058, 15.993], [0.477, 1.61, 7.702], [4.698, 9.013, 7.107], [1.615, 8.083, 6.894], [5.58, 4.759, 15.013], [10.19, 5.783, 9.175], [4.222, 6.594, 6.388], [0.742, 1.476, 12.082], [7.981, 6.884, 11.922], [10.227, 4.294, 7.044], [6.672, 10.283, 8.421], [4.431, 8.812, 10.852], [3.073, 1.786, 13.43], [5.058, 1.201, 6.041], [3.433, 2.902, 18.089], [3.952, 9.093, 5.643], [10.068, 0.052, 9.555], [4.401, 7.62, 5.107], [2.312, 8.982, 5.684], [0.42, 6.954, 6.821], [3.462, 9.259, 12.039], [8.428, 6.353, 7.32], [4.343, 3.531, 9.582], [5.656, 6.439, 7.13], [9.716, 9.953, 12.245], [4.059, 3.789, 7.982], [4.142, 2.45, 12.301], [3.574, 2.642, 10.791], [7.205, 3.246, 9.211], [4.502, 2.638, 5.591], [7.608, 0.792, 7.522], [0.862, 3.185, 7.519], [8.03, 2.126, 8.394], [7.262, 7.785, 10.78], [1.279, 9.821, 13.742], [0.806, 4.904, 9.951], [9.959, 5.845, 7.56], [2.048, 3.235, 6.419], [8.226, 9.004, 10.387], [10.395, 0.1, 7.956], [6.927, 6.96, 9.42], [1.39, 3.783, 8.946], [3.802, 5.15, 5.786], [4.438, 9.952, 9.708], [8.002, 3.492, 10.614], [8.996, 0.065, 7.093], [3.883, 7.507, 10.073], [3.413, 4.498, 18.469], [0.916, 9.347, 7.694], [0.242, 2.983, 12.348], [5.743, 2.722, 9.631], [5.913, 8.436, 11.399], [6.688, 1.162, 6.206], [1.903, 5.915, 10.485], [2.917, 7.122, 7.302], [3.467, 6.505, 12.461], [3.838, 2.28, 20.833], [1.453, 3.306, 20.244], [1.282, 0.704, 20.855], [6.716, 0.237, 24.956], [7.701, 4.057, 19.434], [8.933, 4.867, 16.227], [8.646, 6.014, 23.316], [6.302, 3.528, 20.586], [2.522, 10.164, 18.373], [9.91, 3.973, 22.574], [3.803, 5.028, 19.976], [9.418, 3.376, 14.841], [9.596, 6.762, 15.396], [7.476, 9.025, 18.672], [9.118, 1.064, 19.05], [5.259, 6.755, 20.32], [0.155, 2.357, 21.638], [5.244, 5.814, 23.825], [9.021, 7.445, 21.166], [5.555, 2.369, 22.025], [4.795, 8.434, 19.176], [3.557, 9.405, 23.784], [6.007, 9.988, 19.896], [10.3, 5.953, 21.973], [7.583, 7.592, 22.609], [9.457, 5.404, 19.543], [4.082, 9.916, 14.589], [7.037, 1.153, 19.181], [6.628, 4.815, 24.799], [3.7, 10.279, 20.756], [0.348, 7.514, 23.079], [5.476, 9.856, 23.765], [2.612, 8.668, 19.809], [6.443, 8.342, 21.05], [7.39, 2.68, 22.866], [6.134, 6.081, 22.03], [2.768, 7.555, 18.168], [3.521, 7.537, 21.374], [1.968, 2.477, 22.7], [0.242, 6.415, 17.058], [2.72, 0.548, 22.528], [6.042, 7.884, 23.936], [6.519, 3.8, 17.66], [9.168, 7.917, 19.147], [0.775, 8.112, 20.401], [6.362, 0.269, 22.148], [4.602, 4.1, 22.802], [6.677, 5.968, 19.078], [3.49, 6.545, 24.327], [2.86, 4.004, 21.654], [2.688, 4.895, 15.32], [7.778, 9.083, 16.606], [8.525, 9.271, 23.227], [9.869, 0.805, 22.671], [1.048, 6.898, 14.642], [8.881, 2.401, 24.905], [8.356, 7.155, 17.224], [1.817, 5.64, 22.293], [4.437, 1.291, 23.352], [10.33, 4.524, 17.815], [8.627, 0.473, 17.083], [8.158, 0.929, 23.786], [3.773, 7.386, 15.403], [10.18, 9.318, 21.944], [8.283, 4.056, 24.0], [9.407, 8.812, 15.416], [10.265, 9.029, 17.946], [9.052, 2.522, 20.459], [2.44, 7.672, 23.083], [1.435, 9.604, 22.832], [2.495, 1.452, 19.399], [2.215, 6.537, 16.54], [4.56, 3.831, 13.039], [4.136, 9.212, 16.865], [0.774, 3.514, 13.754], [1.893, 4.9, 17.986], [9.078, 2.776, 12.59], [0.407, 3.238, 16.264], [0.274, 4.048, 11.182], [0.485, 10.349, 16.508], [5.037, 0.247, 18.018], [10.128, 1.118, 14.526], [5.936, 7.935, 16.676], [0.555, 1.288, 18.304], [6.576, 1.716, 16.795], [9.186, 5.271, 13.746], [1.947, 8.818, 16.131], [9.245, 9.911, 20.232], [6.358, 5.814, 16.744], [4.277, 5.469, 17.462], [7.669, 2.528, 15.266], [6.438, 10.344, 15.799], [8.368, 2.454, 11.422], [7.54, 6.866, 14.639], [2.621, 8.142, 13.689], [2.505, 2.994, 15.506], [5.577, 4.514, 13.678], [4.722, 1.891, 15.384]]}, "structure_after_r2SCAN": {"cell_angstrom": [10.5, 10.5, 30.0], "elements": "Si O O Si Si Si Si O O Si Si O Si O O O O O O Si O O Si O O O O Si O Si O Si O O O O O O Si O O O Si O Si O Si Si O Si O Si Si O O Si O O O O O O O Si O Si O O O O O O O O O O Hf O O O O O O Hf Hf O Hf Hf Hf Hf O Hf O O Hf Hf Hf O O O O O O Hf Hf O O O O O O O Hf O O Hf O O O O O Hf O Hf O O O O O O O Hf O Hf O Hf Hf O O O Hf O Hf Hf O Pa O O O O O Pa O O O O Pa O O O Pa O O O B O Pa Pa B O", "tags": "11100111110010101000110110011010100010101011100001110010100110110111010111121121121111111211121121112122112111212211122121112212122112112111221111111111111111111111111111", "positions_angstrom": [[0.174, 0.293, 13.084], [4.373, 4.924, 10.283], [5.187, 1.079, 12.608], [3.596, 3.694, 6.435], [5.059, 10.08, 8.255], [7.765, 5.992, 13.228], [3.458, 6.136, 10.838], [8.123, 1.149, 10.984], [8.895, 2.779, 17.92], [4.341, 0.736, 14.004], [6.963, 6.134, 8.022], [6.933, 4.547, 8.313], [9.006, 10.288, 10.748], [4.485, 0.013, 5.044], [6.562, 4.998, 12.792], [4.47, 0.942, 7.558], [2.216, 0.93, 15.842], [0.477, 1.61, 7.702], [4.698, 9.013, 7.107], [1.615, 8.083, 6.894], [5.617, 4.63, 14.914], [10.179, 5.777, 9.175], [4.222, 6.594, 6.388], [0.727, 1.428, 12.005], [8.0, 6.92, 11.917], [10.227, 4.294, 7.044], [6.672, 10.283, 8.421], [4.404, 8.76, 10.821], [3.056, 1.69, 13.349], [5.058, 1.201, 6.041], [3.399, 2.707, 17.883], [3.952, 9.093, 5.643], [10.05, 0.053, 9.544], [4.401, 7.62, 5.107], [2.312, 8.982, 5.684], [0.42, 6.954, 6.821], [3.36, 9.141, 11.969], [8.428, 6.353, 7.32], [4.335, 3.48, 9.568], [5.656, 6.439, 7.13], [9.649, 9.93, 12.181], [4.059, 3.789, 7.982], [4.138, 2.315, 12.217], [3.542, 2.552, 10.723], [7.193, 3.243, 9.202], [4.502, 2.638, 5.591], [7.608, 0.792, 7.522], [0.862, 3.185, 7.519], [8.03, 2.126, 8.394], [7.24, 7.781, 10.77], [1.205, 9.712, 13.675], [0.8, 4.901, 9.946], [9.959, 5.845, 7.56], [2.048, 3.235, 6.419], [8.178, 8.997, 10.316], [10.395, 0.1, 7.956], [6.908, 6.939, 9.425], [1.39, 3.783, 8.946], [3.802, 5.15, 5.786], [4.423, 9.918, 9.696], [7.995, 3.49, 10.601], [8.996, 0.065, 7.093], [3.932, 7.44, 10.017], [3.413, 4.283, 18.33], [0.916, 9.347, 7.694], [0.229, 2.936, 12.308], [5.743, 2.686, 9.617], [5.887, 8.421, 11.398], [6.688, 1.162, 6.206], [1.914, 5.913, 10.432], [2.917, 7.122, 7.302], [3.467, 6.443, 12.42], [3.683, 2.012, 20.631], [1.298, 3.057, 20.012], [1.148, 0.446, 20.602], [6.555, -0.056, 24.751], [7.655, 3.658, 19.334], [8.864, 4.72, 16.21], [8.485, 5.721, 23.111], [6.162, 3.181, 20.381], [2.451, 9.927, 18.171], [9.749, 3.68, 22.37], [3.722, 4.758, 19.858], [9.346, 3.241, 14.808], [9.618, 6.581, 15.371], [7.403, 8.916, 18.482], [9.112, 0.692, 18.77], [5.148, 6.519, 20.094], [0.001, 2.052, 21.448], [5.083, 5.521, 23.62], [8.871, 7.174, 20.971], [5.372, 2.126, 21.869], [4.736, 8.294, 18.979], [3.396, 9.112, 23.579], [5.978, 9.796, 19.738], [10.12, 5.625, 21.758], [7.422, 7.299, 22.405], [9.437, 4.989, 19.58], [3.997, 9.747, 14.473], [7.024, 1.006, 18.892], [6.467, 4.522, 24.594], [3.543, 10.009, 20.615], [0.187, 7.222, 22.875], [5.315, 9.563, 23.56], [2.468, 8.471, 19.651], [6.313, 8.08, 20.843], [7.229, 2.387, 22.661], [5.936, 5.814, 21.809], [2.771, 7.35, 18.036], [3.355, 7.274, 21.136], [1.807, 2.184, 22.496], [0.215, 6.239, 17.068], [2.559, 0.256, 22.323], [5.881, 7.591, 23.731], [6.499, 3.559, 17.54], [9.158, 7.79, 19.004], [0.587, 7.9, 20.101], [6.2, -0.024, 21.943], [4.441, 3.808, 22.597], [6.658, 5.686, 18.962], [3.329, 6.252, 24.123], [2.686, 3.728, 21.462], [2.761, 4.726, 15.234], [7.698, 8.842, 16.425], [8.364, 8.978, 23.022], [9.708, 0.512, 22.466], [1.032, 6.714, 14.602], [8.72, 2.108, 24.7], [8.359, 7.004, 17.163], [1.656, 5.347, 22.088], [4.276, 0.998, 23.147], [10.326, 4.274, 17.811], [8.493, 0.289, 16.783], [7.997, 0.637, 23.581], [3.722, 7.255, 15.319], [10.008, 9.019, 21.811], [8.121, 3.764, 23.796], [9.446, 8.632, 15.323], [10.073, 9.114, 17.845], [8.936, 2.121, 20.244], [2.279, 7.38, 22.878], [1.274, 9.311, 22.627], [2.402, 1.22, 19.176], [2.18, 6.333, 16.438], [4.644, 3.674, 12.915], [4.173, 9.03, 16.822], [0.75, 3.416, 13.729], [1.898, 4.692, 17.847], [9.072, 2.715, 12.546], [0.388, 3.13, 16.177], [0.277, 4.043, 11.181], [0.459, 10.17, 16.238], [4.908, 0.145, 17.995], [10.107, 1.024, 14.438], [5.887, 7.627, 16.628], [0.512, 1.099, 18.027], [6.536, 1.511, 16.712], [9.119, 5.183, 13.708], [1.919, 8.67, 15.982], [9.051, 9.663, 20.139], [6.418, 5.572, 16.691], [4.325, 5.271, 17.405], [7.61, 2.375, 15.148], [6.183, 10.039, 15.841], [8.346, 2.428, 11.382], [7.539, 6.831, 14.624], [2.62, 8.035, 13.678], [2.467, 2.852, 15.442], [5.59, 4.434, 13.573], [4.734, 1.69, 15.267]]}, "run_times": ["melt and quench of 2 cells with the learned potential PET-MAD, 64 runs (170 atoms): 2,174 to 5,826 s each on 4 vCPUs (AMD EPYC, Intel Xeon).", "r²SCAN relaxation, 128 runs (170 atoms): 224 to 2,794 s each on 16 vCPUs (AMD EPYC, Intel Xeon).", "HSE06 single point, 4 runs (170 atoms): 547 to 1,471 s each on 16 vCPUs (AMD EPYC, Intel Xeon)."]}